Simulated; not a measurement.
{"property": "capture of carriers at a defect's level", "host": "Hf₀.₅Zr₀.₅O₂ in hafnia's polar orthorhombic form, with Hf and Zr in alternate (001) planes", "formula": "HfZrO4", "space_group": "Pc", "defect": "Ga on a site of Hf next to Ta on a site of Hf", "symbol": "Ga_Hf–Ta_Hf", "level": "(-1/-2)", "method": "Every value is calculated by DFT, and not measured, in our plane-wave PAW DFT code. Each is under its method's name: the screened hybrid HSE06; DD-r²SCAN, which is r²SCAN with a share of 1/ε∞ = 0.205 of unscreened exact exchange; the middle-range hybrid HISS; or plain r²SCAN, whose gap is too narrow. The cell has 144 sites, on r²SCAN's lattice, with one mean-value k-point and smooth cutoffs centred on 510 eV (HSE06 and HISS) and 540 eV (DD-r²SCAN and r²SCAN). Each charge's start came from a search of many sites, shapes and spins in r²SCAN and HSE06, on an earlier build. HSE06 relaxed those starts. To find two states that a downhill path joins, one charge's structure is then given the other charge and relaxed. Each method relaxed both states at those spins, and followed each along the line through the minima, with closed shells kept unpolarised. Lower electronic states were searched for at both minima's structures, and not at the other points. The points take a looser SCF tolerance than the default, which moved a test's energy by under 0.2 meV. Where the carrier leaves its orbital on the defect, the difference of the two curves is extended as a straight line. Levels have Kumagai and Oba's correction (Phys. Rev. B 89, 195205), and count from that method's own band edges. The ions beyond the cell are added, as a second vibration that a point charge displaces, to the relaxation energies, Huang–Rhys factors, light, barriers and cross-sections. Cross-sections follow Alkauskas, Yan and Van de Walle (Phys. Rev. B 90, 075202), on each method's anharmonic curves. All take HSE06's electron–phonon coupling with the bands within 26 meV of the edge, uncorrected for the cell's charge, and a point charge's Sommerfeld factor at HSE06's harmonic mean mass. That analysis is by our own code. There is no spin–orbit coupling, dispersion term, vibrational entropy or narrowing of the gap by vibrations.", "lab_check": {"result": "This kind missed most of the marks that were set before it was compared with measurements. Only its levels passed. The figures are HSE06's, mostly for Si, Ge and GaN, and no gate oxide or silicon nitride was checked.", "levels": "Passed in HSE06 and DD-r²SCAN, and missed in the other two. 55 of 57 were found, and missed by 0.13 eV on average (10% of the gap), and by up to 0.67. DD-r²SCAN's missed by 0.13, HISS's by 0.18 and r²SCAN's by 0.28. Differences within a host missed by 0.14 eV, which is 90% of their mean size, though those over 0.2 eV had the right sign in 93% of pairs. The only three in oxides (Ga₂O₃ and ZnO) were all about 0.4 eV too shallow (34 to 71% of their depth). HSE06's gaps of GaN and AlN are 8% too narrow, and the other hybrids' 5 to 16% too wide. Oxides' gaps may be further off.", "relaxation_energies": "Missed. 20 were too large by 0.17 eV on average (53% of the measured mean), as an offset and not a factor, and the other hybrids' were larger still. In GaN about 0.07 eV of that comes from how the measured ones are defined. Changes within a host were good to 28%, and those over 0.1 eV had the right sign in 96% of pairs. Ten phonon energies were 37% too low, largely as they leave out the ions beyond the cell.", "light": "Missed. All 16 energies were too low, by 0.45 eV on average (17%; DD-r²SCAN's missed by 12% and HISS's by 11%) and by up to 1.3 in ZnO, though changes over 0.2 eV within a host all had the right sign. Ten widths in GaN were within 11% on average, but their order was unreliable.", "cross_sections": "Missed badly. 30 of 44 got a value. The 16 that release under three times their relaxation energy were off by a median factor of 10, and by up to 10⁵. The other 14 were off by a median factor of about 6,000, and by up to 10¹⁰ or more, nearly all too low, as were all 7 at attractive centres.", "barriers": "Missed. The cross-sections' own had a value for only 11, which missed by 0.02 eV on average, or as much as their size. Of the 16 classical barriers on the curves, 8 were under 0.1 eV, and the rest were 0.12 to 2.3 eV. So a high barrier or a small cross-section here doesn't show that the real capture is slow."}, "known_error": "A random sample, of 69 levels of 25 defects, was repeated in HSE06 in a cell about twice as large, at one k-point. In gaps over 2 eV the levels moved by 0.3% of the gap on average, the relaxation energies by 1.5% of their mean and the barriers by 5% of theirs. In narrower gaps those were 1.3%, 7% and 27%, the last mostly in a few cases. Cross-sections typically moved under twofold, but at worst by over 10⁵ (in Ge). By the later, fuller set of those repeats, about one in nine distances between the minima, and one in seven Huang–Rhys factors, moved by 10% or more. Searching 26 crossings in all coordinates changed their barriers by about 20% of their mean, and lowered 5 by over 0.1 eV. In a small cell, VASP's HSE06 repeated 172 sums of the two relaxation energies to 0.3% of their mean in the wider gaps, and to 0.5% in the narrower. In one more it ended in another electronic state, and was 55% higher. A barrier that rests on an extended curve is rough. Searching 61 defects again, with three times the random moves, found a lower state at 7 of their 183 stable charges (4%).", "definitions": "Q is the mass-weighted distance along the straight line from the higher charge's minimum (x = 0) to the lower's (x = 1). A charge's relaxation energy is its energy at the other's structure above its own minimum. Its phonon energy is from the cell's curvature along Q about that minimum, and its Huang–Rhys factor counts the phonons in its relaxation. A barrier on the curves is the least classical energy at which the two states meet, with the carrier at its band's edge. Tunnelling or a crossing off the line can make a real activation energy far lower, and a repulsive centre's field adds to it. Marcus's is (released − λ)²/4λ, for the mean relaxation energy λ, where the two are within twofold. A capture is inverted if it releases more than the final charge's relaxation energy. Light's energies are vertical ones, between the level and that band's edge. They're given where they lie in the gap and both charges keep the carrier on the defect, and don't show that it glows. A width is at half height, for a Gaussian. It takes one vibration along the line for all those in the cell, and so is narrower than they would give wherever soft and stiff ones both take part. A cross-section is for direct capture by many phonons alone, into one final structure, and is the coefficient over √(3kT/m), with the density-of-states mass. It leaves out capture through excited or hydrogen-like states, other vibrations, Auger capture and light, so a real one can be far larger. The carrier is taken to be in its band, though many oxides trap holes by themselves. A host's atom between the sites, with an empty site beside it, has sometimes just swung aside by about 1 Å, with its bonds whole. A small v is a vacancy.", "notes_with_values_in_HSE06_unless_they_name_another_method": ["In this host HSE06 traps a hole with no defect, about 0.35 eV from its band's edge. So a defect binds one only by as much as its level is deeper than that.", "Some of these results are doubtful; see the notes after them."], "band_gap_eV": {"HSE06": 5.62, "DD-r²SCAN": 6.33, "HISS": 6.49, "r²SCAN": 4.47}, "level_above_valence_band_eV": {"HSE06": 5.41, "DD-r²SCAN": 5.89, "HISS": 6.3, "r²SCAN": 4.54}, "distance_between_the_minima_u½Å": {"HSE06": 7.2, "DD-r²SCAN": 6.93, "HISS": 6.59, "r²SCAN": 7.21}, "longest_move_of_an_atom_Å": {"HSE06": 0.47, "DD-r²SCAN": 0.42, "HISS": 0.39, "r²SCAN": 0.49}, "part_of_each_relaxation_energy_from_ions_beyond_the_cell_eV": 0.29, "states": [{"charge": -1, "net_spin_μB": 1, "structure_in_HSE06": "One Ga lies on a 7-fold site of Hf, with 6 O at 1.94 to 2.24 Å. One Ta lies on a 7-fold site of Hf, with 7 O at 1.98 to 2.33 Å. Those two atoms are 3.69 Å apart.", "relaxation_energy_eV": {"HSE06": 1.66, "DD-r²SCAN": 1.61, "HISS": 1.66, "r²SCAN": 1.5}, "phonon_energy_meV": {"HSE06": 22, "DD-r²SCAN": 22, "HISS": 22, "r²SCAN": 22}, "Huang_Rhys_factor": {"HSE06": 65.0, "DD-r²SCAN": 63.0, "HISS": 65.0, "r²SCAN": 59.0}}, {"charge": -2, "net_spin_μB": 0, "structure_in_HSE06": "One Ga lies on a 7-fold site of Hf, with 6 O at 1.94 to 2.18 Å. One Ta lies 0.43 Å from a 7-fold site of Hf, with 6 O at 1.96 to 2.26 Å. Those two atoms are 3.56 Å apart. Of the host's other atoms, these have drawn together: Zr–O from 3.23 to 2.53 Å.", "relaxation_energy_eV": {"HSE06": 1.01, "DD-r²SCAN": 1.12, "HISS": 1.16, "r²SCAN": 0.66}, "phonon_energy_meV": {"HSE06": 22, "DD-r²SCAN": 23, "HISS": 23, "r²SCAN": 21}, "Huang_Rhys_factor": {"HSE06": 36.0, "DD-r²SCAN": 40.0, "HISS": 41.0, "r²SCAN": 21.0}}], "electron_capture": {"reaction": "Ga_Hf–Ta_Hf(-1) + e⁻ → Ga_Hf–Ta_Hf(-2)", "centre": "repulsive", "energy_released_eV": {"HSE06": 0.2, "DD-r²SCAN": 0.44, "HISS": 0.19, "r²SCAN": -0.08}, "Marcus's_barrier_eV": {"HSE06": 0.24, "DD-r²SCAN": 0.16, "HISS": 0.26}, "absorbed_light_that_frees_the_carrier_eV": {"HSE06": 1.86, "DD-r²SCAN": 2.06, "HISS": 1.85, "r²SCAN": 1.42}, "direct_multiphonon_cross_section_at_300_K_cm²": {"HSE06": 4.8e-23, "DD-r²SCAN": 1.1e-20, "HISS": 1.7e-23, "r²SCAN": 7.4e-24}, "its_range_among_the_hybrids_in_decades": 2.8, "in_HSE06": {"coupling_eV_per_u½Å": 0.014, "coupling_taken_at": "Ga_Hf–Ta_Hf(-2)", "Sommerfeld_factor_at_300_K": 0.015, "coefficient_at_300_K_cm³_per_s": 4.2e-16, "cross_section_cm²": {"150 K": "under 1e-24", "450 K": 1.2e-20}, "its_activation_energy_near_300_K_eV": 0.42}}, "hole_capture": {"reaction": "Ga_Hf–Ta_Hf(-2) + h⁺ → Ga_Hf–Ta_Hf(-1)", "centre": "attractive", "energy_released_eV": {"HSE06": 5.41, "DD-r²SCAN": 5.89, "HISS": 6.3, "r²SCAN": 4.54}, "barrier_on_the_curves_eV": {"HSE06": "over 2.5", "DD-r²SCAN": "over 2.5", "HISS": "over 2.5", "r²SCAN": "over 2.5"}, "Marcus's_barrier_eV": {"HSE06": "over 2.5", "DD-r²SCAN": "over 2.5", "HISS": "over 2.5"}, "emitted_light_eV": {"HSE06": 3.76, "DD-r²SCAN": 4.27, "HISS": 4.64, "r²SCAN": 3.05}, "its_width_at_0_K_eV": {"HSE06": 0.47, "DD-r²SCAN": 0.47, "HISS": 0.48, "r²SCAN": 0.46}, "doubts_on_the_cross_section": "In HSE06 the capture releases over three times its relaxation energy, where one vibration gives far too little, and other routes usually take over. An attractive centre often captures much faster through its hydrogen-like states.", "direct_multiphonon_cross_section_at_300_K_cm²": {"HSE06": "under 1e-24", "DD-r²SCAN": "under 1e-24", "HISS": "under 1e-24", "r²SCAN": "under 1e-24"}, "in_HSE06": {"coupling_eV_per_u½Å": 0.0082, "coupling_taken_at": "Ga_Hf–Ta_Hf(-2)", "Sommerfeld_factor_at_300_K": 18.0}}, "agreement_between_methods": {"the_level_lies": {"in the gap's upper half": "HSE06, DD-r²SCAN and HISS", "outside the gap": "r²SCAN"}, "the_lower_barrier_on_the_curves_is": {"the electron's": "HSE06, DD-r²SCAN, HISS and r²SCAN"}, "the_electron's_capture_is": {"not inverted": "HSE06, DD-r²SCAN, HISS and r²SCAN"}, "the_hole's_capture_is": {"inverted": "HSE06, DD-r²SCAN, HISS and r²SCAN"}, "range_of_λ_among_the_hybrids_as_percent_of_its_mean": 5}, "atoms_in_HSE06": {"orbital_that_takes_the_carrier": "By Löwdin's projections at x = 0.5 and one k-point, which can make like atoms differ, it has 47% on Ta1 (mostly d) and 18% on Zr1 (mostly d), and 7% on the half of the atoms that is furthest from the defect.", "bonds_and_near_distances_that_change_most_Å_from_-1_to_-2": ["O12–Ta1 2.328 → 3.002", "Zr3–O10 3.124 → 2.534", "O9–Ta1 2.111 → 2.264", "O7–Ta1 2.248 → 2.109", "Zr2–O12 2.274 → 2.140", "Hf1–O13 2.274 → 2.405"], "columns": "atom | place at x = 0, in Å from the defect's middle | move to x = 1, in Å | moments at x = 0 and 1, in μB | Bader charges likewise", "nearest_atoms": ["Ga1 | 1.36 1.24 0.06 | 0.03 0.01 0.00 | 0.00 0.00 | 2.04 2.04", "Ta1 | -1.36 -1.24 -0.06 | 0.37 -0.14 0.12 | 0.71 0.00 | 2.69 2.38", "O1 | 0.36 2.67 -0.79 | 0.01 -0.01 0.00 | 0.00 0.00 | -1.36 -1.37", "O2 | 1.80 2.13 1.76 | -0.01 0.00 0.00 | 0.00 0.00 | -1.35 -1.35", "O3 | -0.54 -0.12 -1.46 | -0.03 -0.05 0.03 | 0.02 0.00 | -1.31 -1.33", "O4 | -2.29 -2.88 -0.83 | 0.07 0.01 0.22 | 0.03 0.00 | -1.37 -1.36", "O5 | -0.85 -2.18 1.69 | -0.14 0.01 0.27 | 0.01 0.00 | -1.36 -1.36", "O6 | 2.98 2.17 -0.79 | 0.01 -0.02 0.00 | 0.00 0.00 | -1.36 -1.36", "O7 | -0.07 0.20 1.09 | -0.05 0.04 0.00 | 0.03 0.00 | -1.35 -1.35", "O8 | 2.18 -0.14 -1.27 | -0.04 -0.01 -0.05 | 0.00 0.00 | -1.37 -1.38", "O9 | -2.75 -0.28 1.21 | 0.04 -0.02 -0.13 | 0.03 0.00 | -1.38 -1.38", "O10 | 0.32 -2.32 -0.81 | -0.16 -0.25 -0.37 | 0.02 0.00 | -1.36 -1.38", "O11 | 2.55 -0.24 1.24 | -0.01 0.03 -0.05 | 0.00 0.00 | -1.36 -1.38", "O12 | -3.04 -0.23 -1.31 | -0.15 0.18 -0.18 | 0.01 0.00 | -1.36 -1.33", "Zr1 | 0.94 -1.18 2.40 | -0.05 -0.06 -0.05 | 0.02 0.00 | 2.73 2.50", "Zr2 | -1.72 1.10 -2.59 | -0.03 -0.01 0.01 | 0.01 0.00 | 2.73 2.75", "Zr3 | -1.69 -3.91 -2.59 | 0.08 0.10 0.10 | 0.02 0.00 | 2.73 2.73", "Hf1 | 1.25 -3.94 -0.07 | 0.01 0.06 0.06 | 0.01 0.00 | 2.77 2.72", "O13 | -0.34 -4.96 -1.33 | -0.04 -0.09 0.01 | 0.00 0.00 | -1.39 -1.37"]}, "curves_in_HSE06": {"columns": "x | Q in u½Å | the cell's energy in eV above its own minimum, of Ga_Hf–Ta_Hf(-1) | of Ga_Hf–Ta_Hf(-2). Brackets mark a point that the curve leaves out, as one charge's electrons are changing their state there or before it, and a dash one that wasn't obtained.", "points": ["-0.73 | -5.28 | 2.649 | –", "-0.57 | -4.09 | 1.436 | –", "-0.39 | -2.84 | 0.624 | –", "-0.25 | -1.82 | 0.235 | (0.959)", "0.00 | 0.00 | 0.000 | (0.727)", "0.25 | 1.80 | 0.158 | 0.660", "0.50 | 3.60 | 0.451 | 0.476", "0.75 | 5.40 | 0.795 | 0.162", "1.00 | 7.20 | 1.371 | 0.000", "1.25 | 8.98 | 2.306 | 0.219", "1.40 | 10.10 | 3.126 | 0.620", "1.59 | 11.43 | 4.389 | 1.419", "1.77 | 12.77 | 6.007 | 2.620"]}, "host_crystal": {"primitive_cell_Å": ["0.0000 5.0511 0.0000", "-0.0077 0.0000 5.0781", "5.2654 0.0000 -0.0080"], "supercell_matrix": [[-2, 1, -1], [1, -2, -1], [-1, -2, 1]], "nearest_image_Å": 12.5, "means_over_directions_in_r²SCAN": {"optical_permittivity": 4.88, "static_permittivity": 23.6, "mean_longitudinal_optical_phonon_meV": 83}, "masses_of_one_band_and_valley_in_HSE06": {"electron": {"density_of_states": 1.8, "harmonic_mean": 1.8}, "hole": {"density_of_states": 2.5, "harmonic_mean": 1.7}}}, "notes_on_the_results": {"notes_with_values_in_HSE06_unless_they_name_another_method": ["This Ga_Hf–Ta_Hf(-2) lies 0.28 eV above the lowest that was found at that charge, and so is metastable. The level between the two charges' lowest states is at 5.13 eV from the valence band's edge.", "At the other charge's structure Ga_Hf–Ta_Hf(-2) has a lower electronic state than the one whose values are given: by 0.42 eV in HSE06 (net spin 2 μB), 0.51 eV in DD-r²SCAN (net spin 2 μB), 0.54 eV in HISS (net spin 2 μB) and 0.28 eV in r²SCAN (net spin 2 μB).", "In HSE06 the carrier changes its orbital on the defect between the minima. The curves keep to one orbital, so barriers beyond that change are less sure.", "In r²SCAN the level lies outside the gap, so one of the two charges would give up its carrier to a band.", "In r²SCAN the relaxation energy of Ga_Hf–Ta_Hf(-2) is from a calculated point that the curves leave out, where the carrier has partly spread. The extended curve passes above it, at 0.86 eV, since the spreading lowers that point and the extension can overshoot.", "With no defect, this host traps electrons in HSE06, and this level is little deeper than that, if at all. "]}, "run_times": ["HSE06 relaxation and search for lower electronic states in our DFT code, 4 runs (144 atoms): 37 to 55 s each on one H100.", "HSE06 in our DFT code: both charges' relaxations, the points of both curves, and the searches for lower electronic states (144 atoms): 292 s on one H100.", "HSE06 relaxation of the perfect supercell, and band edges in the primitive cell, in our DFT code (144 atoms): 24 s on one H200.", "HSE06 electron–phonon couplings with the band edges in our DFT code (144 atoms): 67 s on one H100.", "DD-r²SCAN in our DFT code: both charges' relaxations, the points of both curves, and the searches for lower electronic states (144 atoms): 356 s on one H100.", "DD-r²SCAN relaxation of the perfect supercell, and band edges in the primitive cell, in our DFT code (144 atoms): 24 s on one H200.", "HISS in our DFT code: both charges' relaxations, the points of both curves, and the searches for lower electronic states (144 atoms): 440 s on one H100.", "HISS relaxation of the perfect supercell, and band edges in the primitive cell, in our DFT code (144 atoms): 34 s on one H200.", "r²SCAN in our DFT code: both charges' relaxations, the points of both curves, and the searches for lower electronic states (144 atoms): 2,378 s on 32 vCPUs (Intel Xeon Platinum 8259CL).", "r²SCAN relaxation of the perfect supercell, and band edges in the primitive cell, in our DFT code (144 atoms): 17 s on 32 vCPUs (AMD EPYC)."]}